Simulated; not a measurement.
{"formula": "SrCa2PbSe4", "space_group": "P2/m", "property": "spin–orbit splittings at the band edges", "method": {"name": "r²SCAN with spin–orbit coupling", "program": "dft", "known_error": "In our tests on 11 semiconductors with no atom heavier than tellurium, r²SCAN's split-off energies were typically 5% under the measured ones (in Carrier and Wei, arXiv:cond-mat/0403409), while its gaps are usually too narrow, and its spin splittings have had only one test against measurement (Sakano et al., arXiv:1205.3005)."}, "notes": ["The bands, and so the gap, were made self-consistent with spin–orbit coupling, with no atom moved.", "The crystal has an inversion, which with time reversal keeps every level twofold, so no band's spins are split.", "Coordinates of k are in the reciprocal axes of the conventional cell.", "The remaining notes are on the crystal's structure and ground state.", "The gap in r²SCAN+rVV10 is typically 20 to 30% too narrow, by our tests.", "With spin–orbit coupling a gap in r²SCAN+rVV10 is usually too narrow, so it needn't be nearer the real one than the gap without."], "values": {"r²SCAN_gap_without_the_coupling_eV": 2.6, "r²SCAN_gap_with_the_coupling_eV": 2.19, "valence_top_at": "zone-boundary point k = (0, 0, 0.5)", "conduction_bottom_at": "zone-boundary point k = (0.5, 0, 0)", "valence_spin_splitting_meV": 0, "valence_spin_splitting_coefficient_α_eV_Å": 0, "conduction_spin_splitting_meV": 0, "conduction_spin_splitting_coefficient_α_eV_Å": 0}, "structure": {"cell": {"a": 7.403, "b": 4.276, "c": 7.451, "beta": 109.37}, "sites": [["Sr", "1a", 0, 0, 0], ["Ca", "1f", 0, 0.5, 0.5], ["Ca", "1g", 0.5, 0, 0.5], ["Pb", "1e", 0.5, 0.5, 0], ["Se", "2m", 0.2457, 0, 0.7363], ["Se", "2n", 0.2547, 0.5, 0.2634]], "relaxed_in": "r²SCAN+rVV10", "starting_structure": "a calculated one from the Alexandria database"}, "ground_state": {"method": "r²SCAN+rVV10", "program": "dft", "energy_above_hull_meV_per_atom": 19, "magnetic_order": "none"}, "notes_on_the_results": {"notes": ["Without the coupling, the conduction edge at the zone-boundary point k = (0.5, 0, 0) has three levels within 1.02 eV. With it, the second pair of levels there lies 1.12 eV higher than the first, and the third 1.49 eV higher. The closest fit to one threefold level has a split-off energy of 927 meV. That doesn't count as a value, since levels so far apart may be unrelated, and fit by chance.", "Without the coupling, the valence edge isn't a threefold level that lies clear of the other bands, so it gets no split-off energy."]}, "run_times": {"this_property": ["r²SCAN single point, 2 runs (8 atoms): 10 s (48 k-points) and 16 s (168 k-points) on 4 vCPUs (Intel Xeon).", "r²SCAN single point with band energies, 2 runs (8 atoms, 48 k-points): 27 s (bands at 109 k-points) and 28 s (bands at 59 k-points) on 4 vCPUs (Intel Xeon).", "r²SCAN+SOC single point with band energies (8 atoms, 48 k-points, with a search for the band edges over many further k-points): 19 s on 16 vCPUs (Intel Xeon).", "Together these used 10 vCPU-minutes."]}}